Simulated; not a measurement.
{"formula": "FePaV2O6", "space_group": "P1", "property": "effective masses", "method": {"name": "r²SCAN+U without spin–orbit coupling or phonons, as the bare bands' conductivity masses, averaged over each edge's carriers at 300 K", "program": "The DFT code and BoltzTraP2 26.3.1"}, "notes": ["A carrier's mass is the harmonic mean over directions.", "The distance to the next band is the least at one k-point, among the states within 0.1 eV of the edge.", "The moments are held in their order, which a real crystal may have lost at 300 K. Another order, even of nearly the same energy, can halve or double a heavy mass.", "Values are capped at 50 mₑ. A heavier mass is only rough, and the interpolation's noise can make it far too light.", "These masses can depend strongly on the U, and with the same U two codes differed by a quarter in one of our tests. Real carriers in such a crystal may hop as small polarons, which are left out.", "In reality an actinide's 5f bands are much changed by spin–orbit coupling and by correlation, which are left out, so the figures for any edge that is made of them are only a rough guide.", "The remaining notes are on the crystal's structure and ground state.", "Few compounds of Pa have been made, so a missing competing phase is likelier than usual.", "In our tests on oxides, the gap in r²SCAN with a U missed measured ones by 0.5 eV on average, and was about as often too wide as too narrow.", "r²SCAN+U can choose the wrong magnetic order, or give one to a crystal that really has none."], "caution": "Some of these results are doubtful; see the notes after them.", "values": {"electron_mass_mₑ": 31, "electron_masses_by_direction_mₑ": {"at 14° from a": 13, "at 15° from [011]": "over 50", "at 22° from [01−1]": "over 50"}, "electron_density_of_states_mass_mₑ": 17, "effective_density_of_conduction_states_at_300_K_per_cm3": 1.7e+21, "distance_to_the_next_conduction_band_of_its_spin_eV": 0.35, "hole_mass_mₑ": 18, "hole_masses_by_direction_mₑ": {"at 21° from the normal to the bc plane": 7.5, "at 7° from [011]": 38, "at 20° from [11−1]": "over 50"}, "hole_density_of_states_mass_mₑ": 20, "effective_density_of_valence_states_at_300_K_per_cm3": 2.2e+21, "distance_to_the_next_valence_band_of_its_spin_eV": 0.03}, "structure": {"cell": {"a": 5.355, "b": 5.398, "c": 5.579, "alpha": 117.89, "beta": 90.5, "gamma": 119.87}, "sites": [["Fe", "1a", 0, 0, 0], ["Pa", "1a", 0.5086, 0.0005, 0.4948], ["V", "1a", 0.2124, 0.4184, 0.6219], ["V", "1a", 0.7142, 0.4165, 0.1209], ["O", "1a", 0.0939, 0.5123, 0.3438], ["O", "1a", 0.3284, 0.2497, 0.818], ["O", "1a", 0.4158, 0.2562, 0.3328], ["O", "1a", 0.6022, 0.9101, 0.8313], ["O", "1a", 0.8374, 0.9156, 0.3356], ["O", "1a", 0.9433, 0.5163, 0.8267]], "relaxed_in": "r²SCAN+U (U = 2.5 eV on Fe and 1 eV on V)", "starting_structure": "a calculated one from the Alexandria database"}, "ground_state": {"method": "r²SCAN+U", "program": "dft", "energy_above_hull_meV_per_atom": 132, "magnetic_order": "antiferromagnetic"}, "notes_on_the_results": {"notes": ["Electrons: 13.3 mₑ at 14° from a, 52 at 15° from [011] and 290 at 22° from [01−1], with a harmonic mean of 30.8. Their density-of-states mass, with all bands and valleys, is 16.5 mₑ. At the edge's own wavevector, the next band of its spin lies 0.46 eV higher. Among the states within 0.1 eV of the edge, that vertical distance falls to about 0.35 eV.", "Holes: 7.45 mₑ at 21° from the normal to the bc plane, 38.1 at 7° from [011] and 460 at 20° from [11−1], with a harmonic mean of 18.4. Their density-of-states mass, with all bands and valleys, is 19.8 mₑ. At the edge's own wavevector, the next band of its spin lies 0.17 eV lower. Among the states within 0.1 eV of the edge, that vertical distance falls to about 0.03 eV.", "The gap of these bands, 0.76 eV, is well under HSE06's, 1.79, but HSE06 can overstate the gaps of such compounds, so either may be the nearer.", "The magnetic cell is twice as large as the crystal's primitive cell. That folds the bands, so the next band can be the same one, brought from another wavevector.", "The remaining notes are on the crystal's structure and ground state.", "The lowest calculated mixture of competing phases rests on the fitted energy of Fe, with which that metal's compounds are usually off by 0.1 eV for each of its atoms, and seldom by over 0.3. Alloys and other metal-rich compounds of Fe are left out in r²SCAN+U, and one of them might lower the mixture."], "on_the_method": {"known_error": "We have no test on magnets or on bands as narrow as its electrons' and holes', whose masses depend strongly on the functional and the U, and whose real carriers often hop as small polarons."}}, "run_times": {"this_property": ["r²SCAN+U single point with band energies, 5 runs (20 atoms, 196 k-points, spin-polarised): from 92 s (bands at 1 k-point) to 4.8 min (bands at 303 k-points) on 16 vCPUs (Intel Xeon), summing to 17 min.", "BoltzTraP2, band interpolation and Boltzmann transport (20 atoms, 10 bands, 395 irreducible k-points): 5 s on 4 vCPUs (Intel Xeon).", "Together these used 4.7 vCPU-hours."]}}